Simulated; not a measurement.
{"formula": "VMnFe14", "space_group": "Cmmm", "property": "electric field gradients and quadrupole couplings", "method": {"name": "r²SCAN", "program": "dft", "known_error": "In our tests on 74 crystals, none a known magnet or with a U, 83 quadrupole couplings lay typically 10% from the measured ones, but small ones can be far off, and in four salts with nearly degenerate d orbitals Fe's Mössbauer splittings were mostly 1.6 to 3 times too large."}, "notes": ["The gradients are for atoms at rest. Vzz is the tensor's principal value of largest size. A coupling is the size of eQVzz/h, for the isotope's tabulated quadrupole moment Q (Stone, IAEA, INDC(NDS)-0833, 2021). A site's number counts its element's sites in the structure's order.", "The gradients are those of the magnetic state, whose order, uneven filling of the orbitals or slight distortion can give a site a gradient or an asymmetry that the structure's symmetry forbids. Where it makes a site's atoms differ, the largest is given. An NQR line leaves out the hyperfine field of that order, which would split it.", "The remaining notes are on the crystal's structure and ground state.", "r²SCAN puts the magnetic metals Cr, Fe and Co too low in energy beside many of their compounds, so one that has been made can seem unstable, most of all where that element is among its competing phases.", "r²SCAN can give a metal moments that are too large, or that the real one lacks, and can choose the wrong order."], "caution": "Some of these results are doubtful; see the notes after them.", "values": {"sites": {"V": {"Vzz_1e21_V_per_m2": 0.44, "asymmetry": 0.91, "Vzz_axis": "along b", "isotope": "51V", "quadrupole_coupling_size_MHz": 0.557, "highest_NQR_line_MHz": 0.109}, "Mn": {"Vzz_1e21_V_per_m2": 2.02, "asymmetry": 0.87, "isotope": "55Mn", "quadrupole_coupling_size_MHz": 16.1, "highest_NQR_line_MHz": 4.36}, "Fe1": {"Vzz_1e21_V_per_m2": 0.42, "asymmetry": 0.12}, "Fe2": {"Vzz_1e21_V_per_m2": -0.93, "asymmetry": 0.77}, "Fe3": {"Vzz_1e21_V_per_m2": 4.18, "asymmetry": 0.13}, "Fe4": {"Vzz_1e21_V_per_m2": 0.29, "asymmetry": 0.89}, "Fe5": {"Vzz_1e21_V_per_m2": 0.94, "asymmetry": 0.4}, "Fe6": {"Vzz_1e21_V_per_m2": 1.42, "asymmetry": 0.45}}}, "structure": {"cell": {"a": 5.773, "b": 8.14, "c": 8.135}, "sites": [["V", "2a", 0, 0, 0], ["Mn", "2b", 0.5, 0, 0], ["Fe", "2c", 0.5, 0, 0.5], ["Fe", "2d", 0, 0, 0.5], ["Fe", "4e", 0.25, 0.25, 0], ["Fe", "4f", 0.25, 0.25, 0.5], ["Fe", "8n", 0, 0.254, 0.2492], ["Fe", "8o", 0.2479, 0, 0.2562]], "relaxed_in": "r²SCAN", "starting_structure": "a calculated one from the Alexandria database"}, "ground_state": {"method": "r²SCAN", "program": "dft", "energy_above_hull_meV_per_atom": 32, "magnetic_order": "ferrimagnetic"}, "notes_on_the_results": {"notes": ["By Löwdin's projections, V's d orbitals hold 3.90 electrons, and dxy + dx²−y² − (dxz + dyz)/2 − dz² is +0.01, with z along the axis of Vzz. These counts move charge from anions to cations, so they compare only between sites with like neighbours, and to about 0.03 electron. A positive imbalance makes Vzz more positive, but uneven p orbitals, which aren't counted, often outweigh it.", "At Mn, Fe1, Fe2, Fe3, Fe4, Fe5 and Fe6, a coarser mesh of k-points may change the gradient by up to a quarter, or by 0.04 × 10²¹ V/m² where it is small.", "Where the asymmetry is near 1, Vzz's sign and axis say little."]}, "run_times": {"this_property": ["r²SCAN single point with electric field gradients, 2 runs (16 atoms, spin-polarised): 57 s (500 k-points) and 1.7 min (968 k-points) on 16 vCPUs (AMD EPYC).", "r²SCAN single point (16 atoms, 1,024 k-points, spin-polarised): 2.6 min on 16 vCPUs (AMD EPYC).", "Together these used 84 vCPU-minutes."]}}